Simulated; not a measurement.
{"formula": "Ba2Bi2CuMgF14", "space_group": "C2/c", "property": "band gap", "method": {"name": "HSE06, without phonons or spin–orbit coupling, but for the values that name the coupling", "program": "dft", "known_error": "In our tests on 44 magnetic insulators of 3d metals, HSE06 missed the measured gap, mostly an edge of absorption, by 0.7 eV on average, and was usually too wide."}, "notes": ["The least direct gap is taken within one spin.", "Excitations within a partly filled d shell can absorb light far below this gap.", "That is with the moments along c, and is only an estimate, since a magnet's band edges may be other states in the two methods.", "Coordinates of k are in the reciprocal axes of the conventional cell.", "The remaining notes are on the crystal's structure and ground state.", "r²SCAN can choose the wrong magnetic order, or give one to a crystal that really has none."], "caution": "The crystal's structure or ground state is in some doubt; see the notes after the results.", "structure": {"cell": {"a": 14.397, "b": 5.146, "c": 16.372, "beta": 91.06}, "sites": [["Ba", "8f", 0.1806, 0.4123, 0.3692], ["Bi", "8f", 0.1085, 0.4526, 0.121], ["Cu", "4a", 0, 0, 0], ["Mg", "4e", 0, 0.9417, 0.25], ["F", "8f", 0.0165, 0.3331, 0.8278], ["F", "8f", 0.028, 0.1371, 0.3948], ["F", "8f", 0.0721, 0.3095, 0.9831], ["F", "8f", 0.1022, 0.1729, 0.2372], ["F", "8f", 0.1432, 0.1842, 0.5555], ["F", "8f", 0.1766, 0.3272, 0.7206], ["F", "8f", 0.2414, 0.1129, 0.8998]], "relaxed_in": "r²SCAN", "starting_structure": "a calculated one from the Materials Project"}, "values": {"band_gap_eV": 4.77, "gap_type": "indirect", "valence_top_at": "zone-boundary point k = (0.5, 0.5, −0.5)", "conduction_bottom_at": "zone-boundary point k = (1, 0, 0)", "least_direct_gap_eV": 4.8, "least_direct_gap_at": "zone-boundary point k = (0.5, 0.5, 0)", "band_gap_with_spin_orbit_eV": 4.76, "sizes_of_the_largest_moments_within_atomic_spheres_μB": {"Cu": 0.82}}, "ground_state": {"method": "r²SCAN", "program": "dft", "energy_above_hull_meV_per_atom": 65, "band_gap_eV": 1.93, "band_gap_with_spin_orbit_eV": 1.92, "magnetic_order": "ferromagnetic", "kind_of_order_is_decided_in_this_method": false}, "notes_on_the_results": {"notes": ["Both edges belong to the minority spin.", "The gap with spin–orbit coupling is HSE06's, less the 0.01 eV that the coupling takes from the gap in r²SCAN on this structure.", "The remaining notes are on the crystal's structure and ground state.", "The magnetic order is undecided, since the lowest states are too close to rank with confidence."]}, "run_times": {"this_property": ["HSE06 single point with band energies (40 atoms, 15 k-points, bands at 5 k-points, spin-polarised): 2.2 min on 32 vCPUs (Intel Xeon)."]}}